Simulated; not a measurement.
{"formula": "Mg2TaPt3Sb3", "space_group": "Cc", "property": "Bader charges", "method": {"name": "r²SCAN, with Bader's analysis of the density", "program": "our DFT code", "known_error": "In our tests on over 100 crystals, our DFT code's and VASP's mean charges of an element differed by 0.01 e in the median, and by about 0.3 e at most, in perchlorates, where our DFT code's match a calculation with all the electrons."}, "notes": ["Sites are numbered by element in the order of the structure's list, and are given only where an element's atoms differ by 0.05 e or more.", "A Bader charge is not an oxidation state: in a salt it's usually smaller, and in an alloy it also counts how the atoms share the space.", "Our own script averages the atoms' charges, and gives any maximum of the density on a bond between two like atoms of a non-metal or metalloid to those atoms.", "The values leave out spin–orbit coupling.", "The remaining notes are on the crystal's structure and ground state.", "The ground state's band edges weren't searched for again with spin–orbit coupling, so its gap with that may be too wide. The ground state's two gaps alone don't show whether spin–orbit coupling has inverted the bands."], "caution": "The crystal's structure or ground state is in some doubt; see the notes after the results.", "values": {"mean_charges_e": {"Mg": 1.65, "Ta": 1.61, "Pt": -1.68, "Sb": 0.05}, "charges_of_unlike_sites_e": {"Pt1": -1.7, "Pt2": -1.7, "Pt3": -1.64}, "mean_basin_volumes_Å3": {"Mg": 6.0, "Ta": 15.3, "Pt": 27.2, "Sb": 25.8}}, "structure": {"cell": {"a": 7.7, "b": 13.325, "c": 7.707, "beta": 109.57}, "sites": [["Mg", "4a", 0, 0.0834, 0], ["Mg", "4a", 0.0059, 0.2519, 0.5007], ["Ta", "4a", 0.0054, 0.4174, 0.0018], ["Pt", "4a", 0.3628, 0.416, 0.1215], ["Pt", "4a", 0.3855, 0.2409, 0.6226], ["Pt", "4a", 0.3906, 0.0744, 0.1376], ["Sb", "4a", 0.2429, 0.085, 0.7559], ["Sb", "4a", 0.2567, 0.2462, 0.2503], ["Sb", "4a", 0.2635, 0.4114, 0.7489]], "relaxed_in": "r²SCAN", "starting_structure": "a calculated one from the Open Quantum Materials Database"}, "ground_state": {"method": "r²SCAN", "program": "our DFT code", "energy_above_hull_meV_per_atom": 0, "magnetic_order": "none"}, "notes_on_the_results": {"notes": ["The remaining notes are on the crystal's structure and ground state.", "Without spin–orbit coupling, a narrow gap in r²SCAN of a compound of Sb, Te, Hg or Tl can be too wide as well as too narrow."]}, "run_times": {"this_property": ["Our DFT code, r²SCAN single point with Bader charges (18 atoms, 96 k-points): 34 s on 16 vCPUs (AMD EPYC)."]}}